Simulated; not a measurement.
{"material": "amorphous SiO₂/largely crystalline HfO₂ with an oxide layer of 50% Ho and 50% W", "family": "dipole layers between amorphous silica and largely crystalline hafnia", "design": {"dopant": "W", "codopant": "Ho", "share": 50}, "added_cations_1e14_per_cm2": {"Ho": 3.63, "W": 3.63}, "method": "Learned potentials made this structure. NEP89 quenched the two films, and PET-MAD relaxed them, and then, with every mass set to 25 u, melted the middle of the stack at 5000 K, held it at 3200 K for 4.5 ps, cooled it to 1400 K in 9 ps and then to 100 K, and relaxed it. r²SCAN in our DFT code at 500 eV (PAW, Γ point, dipole correction) then relaxed it for up to 12 steps, towards 0.12 eV/Å. Atoms tagged 0 stayed where the potentials put them, and those tagged 2 moved as one body. The undoped stacks' and crystalline oxides' values were calculated beforehand in our DFT code, with the same PAW files. A threshold shift is the vacuum step of a blank, which is the same stack with a layer of HfO₂, less this stack's. The learned potential is poor for open 4f shells, so it melted Y in place of Ho, and only the DFT relaxation tells the two apart. There Ho is trivalent, with its 4f electrons held in the core, so their levels are left out of the gap.", "check_against_measurements": "This method missed its check: for six elements, differences between mean shifts were 0.32 V off, where 0.25 was allowed and predicting no change gives 0.44. That supports a large change's direction, and not its size. The other quantities are unchecked. No measured shift was compared for Ho. No measured shift was compared for W.", "limits": "There is no silicon channel, gate metal or fixed charge, and the layer was put at the interface by hand. The potentials have no explicit long-range electrostatics. PET-MAD's energies favour large dipoles more than r²SCAN's do, so it probably exaggerates differences between layers. The slab's free faces can set its gap. The melt's height is fixed by an assumed volume for each oxide, which the added thickness mostly repeats.", "note": "This is one small glass. Its step scatters from glass to glass by 0.6 to 1.2 V, depending on the layer, so only the mean of many is a prediction. A state's shares are as our DFT code divides it among the atoms, and another division would give other shares.", "caution": "Some of these results are doubtful; see the notes after them.", "zero_of_the_shifts": "The blank only adds HfO₂ to HfO₂, which should shift nothing, yet its vacuum step lies 0.26 ± 0.05 V from that of the stack with no layer, for an unknown cause. So the zero of these shifts is unsure by about that much, and those from the blank were mostly more negative than the measured ones. This layer's mean shift is negative from the blank and positive from the stack with no layer, so the calculation doesn't show which way it moves a threshold.", "threshold_shift_of_all_cells_V": {"mean": -0.226, "standard_error": 0.082, "cells": 126, "mean_from_the_stack_with_no_layer": 0.037}, "r2SCAN": {"vacuum_step_hafnia_less_silica_eV": -1.022, "slab_gap_eV": 2.212, "highest_filled_state_shares": {"Si": 0.02, "O": 0.95, "Hf": 0.0, "W": 0.0, "Ho": 0.02}, "lowest_empty_state_shares": {"Si": 0.01, "O": 0.39, "Hf": 0.01, "W": 0.59, "Ho": 0.0}, "threshold_shift_V": -0.226, "largest_force_left_eV_per_angstrom": 0.163, "dopants": {"Ho": {"effective_coordination_number": 5.49, "oxygen_bond_angstrom": 2.245, "share_of_its_oxygens_on_Si": 0.21, "share_of_its_oxygens_on_Hf": 0.47}, "W": {"effective_coordination_number": 4.59, "oxygen_bond_angstrom": 1.839, "share_of_its_oxygens_on_Si": 0.06, "share_of_its_oxygens_on_Hf": 0.47}}, "Si_O_Si_bridges": 45, "oxygens_on_one_Si": 6, "O_O_bonds": 0}, "structure_from_the_learned_potentials": {"cell_angstrom": [10.5, 10.5, 30.0], "elements": "Si O O O O O O Si O Si O O Si O Si Si O O O O O O O Si O Si Si Si O Si O O Si O Si O O O Si Si O O O O O O Si Si O O O O O O Si Si O O O O O Si Si O O O O Si O Si O Si Hf O O Hf O O Hf Hf Hf O O Hf O O Hf O O O O O O Hf Hf O O Hf O O O O O O O O Hf O O Hf O O Hf Hf O O Hf O O O O O O Hf O Hf O O O Hf O O O Hf Hf Hf Hf O O O O O Hf Hf O O O W O Ho O O W O O O O O O O O W O Ho O Ho W Ho O O", "tags": "11101010101011101001100101010110001111101001011000011100110100110100000121111222111222112121221211121112111222122122121122212111121221212121222211111111111111111111111111", "positions_angstrom": [[7.301, 3.372, 11.94], [2.285, 0.516, 11.211], [9.866, 5.275, 14.6], [4.388, 4.452, 6.191], [3.696, 8.767, 10.92], [7.135, 4.186, 6.124], [2.762, 3.222, 11.571], [8.097, 5.47, 6.5], [7.315, 1.758, 12.103], [2.338, 1.19, 5.936], [6.295, 0.962, 9.93], [5.652, 2.505, 7.568], [5.64, 6.327, 9.176], [7.062, 6.45, 9.93], [9.905, 3.956, 13.611], [0.326, 8.301, 8.56], [7.582, 8.0, 13.767], [5.387, 7.601, 8.169], [7.51, 8.94, 7.102], [5.463, 9.096, 14.808], [2.825, 6.661, 12.296], [2.685, 3.723, 7.903], [7.8, 0.941, 7.693], [1.336, 3.859, 10.984], [9.202, 10.196, 5.547], [6.162, 0.785, 11.541], [0.176, 9.542, 5.878], [1.49, 7.384, 12.943], [9.549, 5.746, 5.799], [3.313, 1.752, 11.098], [9.285, 5.301, 10.575], [5.148, 8.707, 5.907], [6.307, 1.23, 8.34], [0.181, 9.492, 7.492], [2.198, 9.413, 10.945], [3.05, 4.852, 16.572], [9.987, 7.643, 9.803], [4.482, 6.319, 10.287], [8.01, 5.156, 9.64], [5.132, 10.328, 6.163], [8.377, 3.924, 12.993], [1.743, 5.409, 5.963], [5.978, 4.854, 8.405], [1.282, 5.37, 10.332], [0.517, 6.892, 7.77], [3.579, 1.876, 9.5], [4.094, 7.305, 11.54], [0.481, 6.482, 6.196], [0.49, 7.967, 5.41], [2.345, 2.781, 5.478], [3.814, 0.568, 5.618], [6.279, 9.877, 12.28], [1.519, 8.995, 9.516], [0.362, 3.888, 12.262], [2.765, 4.144, 6.333], [6.256, 7.944, 6.838], [7.415, 3.79, 10.362], [5.284, 7.511, 12.602], [8.501, 5.274, 8.075], [4.675, 1.443, 11.959], [6.557, 0.323, 5.5], [7.849, 10.387, 6.431], [6.175, 8.64, 13.382], [1.483, 8.898, 12.307], [1.267, 0.123, 5.306], [1.101, 2.781, 9.722], [5.297, 0.058, 7.789], [2.272, 2.344, 8.649], [1.971, 1.234, 7.519], [5.749, 4.013, 7.014], [7.004, 6.656, 6.22], [10.478, 6.341, 10.702], [10.056, 2.24, 24.259], [4.708, 7.331, 20.407], [7.18, 3.894, 21.019], [0.731, 5.836, 20.584], [9.953, 0.393, 20.824], [3.659, 3.989, 24.686], [2.216, 7.487, 23.164], [4.807, 5.737, 24.252], [3.263, 3.963, 19.472], [7.512, 5.692, 19.038], [7.202, 7.434, 21.006], [10.055, 5.739, 24.267], [6.056, 5.738, 22.667], [6.098, 0.487, 24.633], [0.613, 2.231, 20.418], [10.163, 4.241, 20.104], [8.907, 7.49, 24.694], [1.964, 3.929, 21.04], [8.91, 0.496, 24.694], [1.964, 0.517, 20.99], [8.908, 3.988, 24.689], [4.805, 9.234, 24.257], [0.771, 9.313, 20.571], [0.806, 9.232, 22.682], [4.686, 9.163, 18.695], [5.762, 9.264, 16.752], [4.471, 2.38, 19.209], [0.85, 3.991, 24.632], [7.876, 2.954, 16.584], [5.288, 3.428, 17.041], [9.548, 6.377, 17.412], [3.334, 9.236, 22.87], [10.044, 7.44, 20.132], [9.713, 2.008, 18.89], [3.275, 7.6, 18.969], [8.586, 2.24, 22.87], [0.85, 0.489, 24.632], [7.472, 7.489, 23.16], [9.996, 9.532, 18.569], [3.658, 7.487, 24.684], [10.057, 9.238, 24.269], [6.087, 5.629, 20.518], [8.585, 9.241, 22.883], [3.33, 5.738, 22.868], [8.502, 0.504, 19.443], [0.813, 2.238, 22.676], [2.189, 5.79, 19.144], [7.275, 0.648, 21.053], [0.804, 5.742, 22.68], [3.337, 2.236, 22.875], [6.099, 3.994, 24.632], [5.89, 2.311, 20.635], [3.659, 0.485, 24.688], [5.868, 9.07, 20.539], [4.78, 0.356, 20.627], [10.005, 8.719, 15.919], [10.448, 2.718, 14.487], [7.473, 0.49, 23.166], [2.012, 7.628, 20.982], [8.584, 5.74, 22.879], [6.098, 7.484, 24.628], [8.389, 7.42, 18.764], [7.47, 3.99, 23.16], [3.59, 0.569, 19.022], [4.805, 2.237, 24.264], [4.404, 7.185, 17.107], [6.059, 2.244, 22.682], [5.838, 2.156, 14.891], [0.849, 7.49, 24.642], [6.059, 9.233, 22.675], [2.221, 3.987, 23.159], [2.222, 0.486, 23.161], [4.817, 5.263, 18.7], [7.337, 8.032, 17.036], [0.157, 6.759, 12.239], [4.78, 3.181, 13.923], [4.743, 4.703, 14.771], [9.147, 4.086, 18.114], [3.135, 2.575, 14.291], [7.119, 0.298, 16.576], [0.641, 9.227, 17.123], [1.72, 7.767, 17.261], [0.491, 3.927, 17.027], [7.389, 9.28, 19.217], [6.488, 5.694, 16.174], [2.048, 2.222, 18.964], [1.397, 0.24, 16.571], [6.959, 1.879, 18.8], [5.779, 3.802, 12.439], [4.836, 5.372, 16.797], [4.654, 4.11, 20.927], [1.446, 2.435, 15.882], [1.489, 7.197, 14.506], [8.316, 6.844, 15.336], [6.442, 1.992, 16.943], [1.012, 5.889, 16.166], [4.72, 0.686, 17.254], [2.14, 9.41, 19.005]]}, "structure_after_r2SCAN": {"cell_angstrom": [10.5, 10.5, 30.0], "elements": "Si O O O O O O Si O Si O O Si O Si Si O O O O O O O Si O Si Si Si O Si O O Si O Si O O O Si Si O O O O O O Si Si O O O O O O Si Si O O O O O Si Si O O O O Si O Si O Si Hf O O Hf O O Hf Hf Hf O O Hf O O Hf O O O O O O Hf Hf O O Hf O O O O O O O O Hf O O Hf O O Hf Hf O O Hf O O O O O O Hf O Hf O O O Hf O O O Hf Hf Hf Hf O O O O O Hf Hf O O O W O Ho O O W O O O O O O O O W O Ho O Ho W Ho O O", "tags": "11101010101011101001100101010110001111101001011000011100110100110100000121111222111222112121221211121112111222122122121122212111121221212121222211111111111111111111111111", "positions_angstrom": [[7.3, 3.394, 11.872], [2.287, 0.512, 11.161], [9.965, 5.293, 14.447], [4.388, 4.452, 6.191], [3.712, 8.765, 10.846], [7.135, 4.186, 6.124], [2.834, 3.242, 11.551], [8.097, 5.47, 6.5], [7.309, 1.782, 12.106], [2.338, 1.19, 5.936], [6.284, 1.037, 9.914], [5.652, 2.505, 7.568], [5.645, 6.316, 9.158], [7.055, 6.429, 9.935], [9.907, 3.928, 13.547], [0.326, 8.301, 8.56], [7.668, 7.963, 13.378], [5.387, 7.601, 8.169], [7.51, 8.94, 7.102], [5.65, 9.236, 14.561], [2.81, 6.639, 12.176], [2.685, 3.723, 7.903], [7.8, 0.941, 7.693], [1.366, 3.892, 10.96], [9.202, 10.196, 5.547], [6.185, 0.82, 11.499], [0.176, 9.542, 5.878], [1.523, 7.38, 12.876], [9.549, 5.746, 5.799], [3.306, 1.735, 11.042], [9.287, 5.321, 10.568], [5.148, 8.707, 5.907], [6.307, 1.23, 8.34], [0.181, 9.492, 7.492], [2.218, 9.404, 10.903], [2.967, 4.463, 16.476], [9.97, 7.664, 9.791], [4.461, 6.288, 10.231], [8.02, 5.151, 9.63], [5.132, 10.328, 6.163], [8.375, 3.968, 12.914], [1.743, 5.409, 5.963], [5.978, 4.854, 8.405], [1.284, 5.384, 10.28], [0.517, 6.892, 7.77], [3.6, 1.878, 9.467], [4.087, 7.295, 11.457], [0.481, 6.482, 6.196], [0.49, 7.967, 5.41], [2.345, 2.781, 5.478], [3.814, 0.568, 5.618], [6.287, 9.843, 12.037], [1.535, 8.976, 9.488], [0.39, 3.885, 12.209], [2.765, 4.144, 6.333], [6.256, 7.944, 6.838], [7.492, 3.738, 10.282], [5.26, 7.499, 12.524], [8.501, 5.274, 8.075], [4.667, 1.471, 11.935], [6.557, 0.323, 5.5], [7.849, 10.387, 6.431], [6.251, 8.632, 13.158], [1.526, 8.902, 12.27], [1.267, 0.123, 5.306], [1.135, 2.772, 9.746], [5.297, 0.058, 7.789], [2.272, 2.344, 8.649], [1.971, 1.234, 7.519], [5.749, 4.013, 7.014], [7.004, 6.656, 6.22], [10.478, 6.356, 10.671], [10.114, 2.402, 23.616], [4.694, 7.503, 19.866], [7.187, 4.07, 20.405], [0.684, 5.94, 19.969], [9.958, 0.508, 20.158], [3.716, 4.15, 24.042], [2.274, 7.649, 22.521], [4.865, 5.899, 23.609], [3.225, 4.097, 18.683], [7.437, 5.832, 18.453], [7.254, 7.633, 20.343], [10.112, 5.901, 23.624], [6.114, 5.9, 22.024], [6.156, 0.649, 23.99], [0.633, 2.354, 19.794], [10.074, 4.356, 19.683], [8.964, 7.652, 24.051], [1.986, 4.058, 20.328], [8.968, 0.658, 24.05], [2.007, 0.72, 20.369], [8.965, 4.15, 24.046], [4.863, 9.396, 23.614], [0.736, 9.441, 19.958], [0.864, 9.394, 22.039], [4.628, 9.227, 18.034], [6.067, 9.544, 16.449], [4.397, 2.486, 18.662], [0.907, 4.152, 23.989], [7.919, 3.204, 15.963], [5.411, 3.647, 16.62], [9.584, 6.465, 17.095], [3.392, 9.398, 22.227], [10.05, 7.637, 19.667], [9.708, 2.157, 18.325], [3.178, 7.746, 18.447], [8.643, 2.402, 22.227], [0.908, 0.651, 23.989], [7.529, 7.651, 22.517], [9.861, 9.615, 17.94], [3.716, 7.649, 24.041], [10.115, 9.4, 23.626], [6.017, 5.77, 19.903], [8.642, 9.403, 22.24], [3.388, 5.9, 22.225], [8.468, 0.675, 18.769], [0.871, 2.4, 22.033], [2.066, 5.949, 18.482], [7.304, 0.804, 20.415], [0.862, 5.904, 22.037], [3.395, 2.398, 22.232], [6.157, 4.156, 23.989], [5.871, 2.509, 20.028], [3.717, 0.647, 24.045], [5.828, 9.208, 19.953], [4.788, 0.469, 20.023], [9.886, 8.761, 15.244], [10.407, 2.675, 14.393], [7.53, 0.652, 22.522], [2.05, 7.75, 20.348], [8.641, 5.902, 22.236], [6.156, 7.646, 23.985], [8.365, 7.56, 18.318], [7.527, 4.152, 22.517], [3.576, 0.674, 18.467], [4.863, 2.399, 23.621], [3.959, 7.1, 16.424], [6.117, 2.406, 22.039], [5.73, 2.287, 14.497], [0.906, 7.652, 23.999], [6.117, 9.395, 22.032], [2.278, 4.149, 22.516], [2.279, 0.648, 22.518], [4.776, 5.513, 18.131], [7.446, 8.063, 16.548], [0.168, 6.786, 12.197], [4.543, 3.168, 13.536], [4.39, 4.74, 14.352], [8.973, 4.202, 17.75], [3.032, 2.431, 14.108], [7.455, 0.537, 16.318], [0.47, 9.295, 16.484], [1.524, 7.906, 16.899], [0.344, 4.026, 16.824], [7.222, 9.484, 18.526], [6.336, 5.895, 15.599], [2.002, 2.262, 18.217], [1.306, 0.272, 15.992], [7.036, 2.25, 18.275], [5.762, 3.863, 12.215], [4.723, 5.481, 16.208], [4.651, 4.271, 20.248], [1.433, 2.517, 15.83], [1.594, 7.188, 14.423], [8.402, 6.845, 14.951], [6.524, 2.223, 16.411], [1.07, 5.871, 16.066], [4.955, 0.883, 16.778], [2.128, 9.587, 18.475]]}, "notes_on_the_results": {"known_limit": "Where our DFT code holds a lanthanide's 4f shell in the core, it uses pslibrary's PAW files with an added f projector. That projector was set by agreement with VASP, so a repeat in VASP isn't wholly independent. "}, "run_times": ["melt and quench of 2 cells with the learned potential PET-MAD, 64 runs (170 atoms): 2,266 to 6,085 s each on 4 vCPUs (AMD EPYC, Intel Xeon).", "r²SCAN relaxation in our DFT code, 127 runs (170 atoms): 151 to 2,371 s each on 16 vCPUs (AMD EPYC, Intel Xeon).", "HSE06 single point in our DFT code, 4 runs (170 atoms): 523 to 592 s each on 16 vCPUs (AMD EPYC)."]}